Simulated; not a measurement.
{"material": "amorphous SiO₂/largely crystalline HfO₂ with an oxide layer of Tm, at 3.6×10¹⁴ cations/cm²", "family": "thinner and thicker dipole layers between amorphous silica and largely crystalline hafnia", "design": {"dopant": "Tm", "codopant": null, "share": 50, "cations": 4}, "added_cations_1e14_per_cm2": {"Tm": 3.63}, "method": "Learned potentials made this structure. NEP89 quenched the two films, and PET-MAD relaxed them, and then, with every mass set to 25 u, melted the middle of the stack at 5000 K, held it at 3200 K for 4.5 ps, cooled it to 1400 K in 9 ps and then to 100 K, and relaxed it. r²SCAN in our DFT code at 500 eV (PAW, Γ point, dipole correction) then relaxed it for up to 12 steps, towards 0.12 eV/Å. Atoms tagged 0 stayed where the potentials put them, and those tagged 2 moved as one body. The undoped stacks' and crystalline oxides' values were calculated beforehand in our DFT code, with the same PAW files. A threshold shift is the vacuum step of a blank, which is the same stack with a layer of HfO₂, less this stack's. The learned potential is poor for open 4f shells, so it melted Lu in place of Tm, and only the DFT relaxation tells the two apart. There Tm is trivalent, with its 4f electrons held in the core, so their levels are left out of the gap. The blank's layer has as many cations as this one. What HSE06 adds to the blank is taken from a blank with eight. No cell was tested for whether bonds still join the silica to the hafnia.", "check_against_measurements": "At this dose the method failed its check. With La, Al and Y, mean shifts from the blank were 0.165 V off, where predicting no shift gives 0.166, though the three came out in the measured order. From the stack with no layer, which wasn't the check's zero, they were 0.05 V off. The measured values were interpolated or scaled from other doses, and the other elements and quantities are unchecked at this one. No measured shift was compared for Tm.", "limits": "There is no silicon channel, gate metal or fixed charge, and the layer was put at the interface by hand. The potentials have no explicit long-range electrostatics. PET-MAD's energies favour large dipoles more than r²SCAN's do, so it probably exaggerates differences between layers. The slab's free faces can set its gap. The melt's height is fixed by an assumed volume for each oxide, which the added thickness mostly repeats.", "note": "This is one small glass. Its step scatters from glass to glass by 0.6 to 1.2 V, depending on the layer, so only the mean of many is a prediction. A state's shares are as our DFT code divides it among the atoms, and another division would give other shares.", "caution": "Some of these results are doubtful; see the notes after them.", "zero_of_the_shifts": "The blank only adds HfO₂ to HfO₂, which should shift nothing, yet its vacuum step lies 0.21 ± 0.05 V from that of the stack with no layer, for an unknown cause. So the zero of these shifts is unsure by about that much, and those from the blank were mostly more negative than the measured ones. This layer's mean shift is negative from the blank and positive from the stack with no layer, so the calculation doesn't show which way it moves a threshold.", "threshold_shift_of_all_cells_V": {"mean": -0.012, "standard_error": 0.068, "cells": 128, "mean_from_the_stack_with_no_layer": 0.201}, "r2SCAN": {"vacuum_step_hafnia_less_silica_eV": -3.162, "slab_gap_eV": 2.887, "highest_filled_state_shares": {"Si": 0.03, "O": 0.94, "Hf": 0.0, "Tm": 0.02}, "lowest_empty_state_shares": {"Si": 0.0, "O": 0.4, "Hf": 0.6, "Tm": 0.0}, "threshold_shift_V": 1.824, "largest_force_left_eV_per_angstrom": 0.104, "dopants": {"Tm": {"effective_coordination_number": 4.31, "oxygen_bond_angstrom": 2.169, "share_of_its_oxygens_on_Si": 0.75, "share_of_its_oxygens_on_Hf": 0.44}}, "Si_O_Si_bridges": 39, "oxygens_on_one_Si": 18, "O_O_bonds": 0}, "structure_from_the_learned_potentials": {"cell_angstrom": [10.5, 10.5, 28.0], "elements": "Si O O O O Si Si O O O Si O Si O O Si Si O Si Si O O O O O O O Si O O Si O O O O O O O Si O Si Si O O Si O Si O O O O Si O O O O Si O O O Si O O Si O O Si O O Si Si Si O O O O Hf O O Hf Hf O O O O O Hf O O O O O Hf O O O Hf O O O O O O Hf O O Hf Hf Hf O O O O O Hf O O Hf Hf Hf O O Hf O O Hf O O O O Hf Hf O O Hf O Hf O Hf Hf O Hf Hf O O Tm O O Tm O O Tm Tm O", "tags": "1111101001001000110101010100110100111100100110101001001000011110010110111121112112111211121211222122111121221212211111122222212121221122221222221111111111", "positions_angstrom": [[8.99, 4.896, 11.518], [7.828, 9.982, 12.09], [2.752, 8.581, 10.98], [9.043, 8.038, 13.147], [7.79, 4.941, 12.618], [1.683, 9.349, 5.965], [9.1, 7.041, 9.57], [3.358, 4.165, 8.561], [4.925, 0.256, 5.723], [8.4, 8.339, 10.258], [9.61, 0.079, 6.149], [5.833, 0.377, 8.189], [4.988, 2.503, 10.851], [0.012, 7.313, 8.841], [5.95, 8.423, 5.393], [5.747, 9.278, 8.459], [7.77, 2.724, 9.891], [2.041, 3.306, 12.699], [7.364, 8.308, 6.237], [3.317, 10.274, 16.468], [2.105, 6.207, 7.808], [10.305, 4.469, 12.387], [8.967, 1.576, 5.971], [1.95, 0.227, 12.313], [4.511, 8.769, 7.514], [5.263, 8.831, 9.92], [7.072, 8.589, 7.821], [4.584, 9.181, 5.92], [8.155, 1.761, 11.121], [6.184, 2.985, 9.812], [1.116, 0.447, 8.27], [4.754, 3.756, 11.821], [8.209, 4.13, 6.662], [3.106, 8.949, 5.242], [7.122, 5.276, 15.452], [1.882, 5.955, 13.095], [7.446, 1.518, 13.704], [8.092, 9.416, 15.266], [8.014, 2.541, 6.893], [8.266, 6.064, 8.562], [8.972, 8.893, 11.701], [0.682, 6.831, 7.437], [0.907, 7.991, 6.358], [0.047, 9.154, 11.466], [7.209, 0.982, 12.188], [1.533, 2.036, 8.255], [9.443, 8.914, 14.456], [8.243, 2.182, 8.465], [1.777, 5.059, 10.489], [2.145, 10.183, 7.277], [6.48, 2.259, 6.486], [1.573, 9.706, 11.168], [10.131, 0.107, 7.707], [10.202, 5.732, 6.781], [2.98, 0.83, 15.318], [7.892, 6.78, 6.068], [8.597, 5.654, 7.012], [3.987, 2.076, 7.295], [8.492, 9.428, 5.83], [9.46, 6.297, 10.941], [1.512, 4.704, 12.126], [3.786, 6.566, 9.626], [8.646, 4.033, 10.219], [5.31, 1.259, 6.927], [0.48, 10.253, 5.271], [3.712, 2.038, 9.926], [3.064, 2.584, 8.493], [1.351, 10.426, 9.738], [4.943, 7.146, 11.852], [2.675, 5.5, 9.128], [4.159, 7.805, 10.628], [5.81, 6.239, 15.695], [2.367, 5.735, 16.941], [5.471, 3.047, 17.05], [1.936, 9.214, 20.944], [10.095, 10.382, 14.141], [7.113, 9.351, 17.093], [2.51, 8.825, 16.206], [8.934, 9.214, 20.943], [2.192, 6.747, 18.675], [0.065, 4.374, 17.306], [3.686, 8.888, 22.757], [3.681, 5.188, 19.14], [2.279, 0.135, 17.762], [0.158, 0.16, 19.137], [1.932, 1.241, 20.743], [8.828, 1.163, 15.125], [8.832, 3.338, 16.489], [1.846, 3.201, 17.233], [5.435, 3.962, 20.943], [7.356, 2.664, 18.757], [8.936, 3.966, 20.946], [5.494, 6.831, 18.708], [3.806, 7.87, 18.798], [3.685, 1.195, 22.697], [0.184, 6.447, 22.708], [3.687, 10.327, 21.226], [10.107, 2.478, 14.368], [7.185, 6.446, 22.702], [1.936, 3.966, 20.941], [8.867, 5.709, 17.502], [4.868, 10.385, 17.162], [7.116, 0.046, 19.068], [5.682, 1.501, 18.392], [0.188, 3.636, 22.756], [7.134, 7.928, 18.751], [5.435, 7.742, 22.333], [0.184, 10.329, 21.227], [7.216, 4.253, 17.41], [7.184, 3.636, 22.758], [10.323, 2.75, 18.7], [0.184, 8.89, 22.756], [8.933, 1.242, 20.746], [3.718, 2.294, 18.759], [3.693, 4.0, 17.53], [4.736, 6.064, 14.548], [0.199, 5.232, 15.467], [8.898, 1.265, 18.479], [9.113, 7.18, 18.739], [8.934, 7.742, 22.334], [8.936, 6.493, 20.749], [3.686, 6.446, 22.705], [5.434, 2.49, 22.332], [5.433, 1.241, 20.746], [0.185, 1.196, 22.699], [1.617, 1.751, 18.718], [7.183, 8.887, 22.757], [0.387, 5.444, 19.05], [5.433, 6.489, 20.749], [5.244, 5.507, 17.108], [8.935, 2.491, 22.332], [1.934, 7.743, 22.337], [0.593, 7.952, 18.484], [6.916, 5.288, 19.129], [0.186, 5.081, 21.234], [5.436, 9.212, 20.941], [3.686, 5.08, 21.232], [7.186, 1.195, 22.704], [0.554, 9.477, 17.136], [7.186, 5.078, 21.231], [1.934, 6.493, 20.752], [1.935, 2.491, 22.329], [7.186, 10.329, 21.23], [3.685, 3.637, 22.757], [5.669, 1.23, 11.688], [1.733, 6.7, 15.002], [9.034, 8.95, 17.65], [10.119, 0.752, 16.785], [9.115, 4.359, 14.397], [6.055, 7.705, 16.378], [0.048, 8.186, 15.437], [5.566, 5.417, 12.668], [1.592, 1.572, 13.762], [7.471, 0.897, 16.835]]}, "structure_after_r2SCAN": {"cell_angstrom": [10.5, 10.5, 28.0], "elements": "Si O O O O Si Si O O O Si O Si O O Si Si O Si Si O O O O O O O Si O O Si O O O O O O O Si O Si Si O O Si O Si O O O O Si O O O O Si O O O Si O O Si O O Si O O Si Si Si O O O O Hf O O Hf Hf O O O O O Hf O O O O O Hf O O O Hf O O O O O O Hf O O Hf Hf Hf O O O O O Hf O O Hf Hf Hf O O Hf O O Hf O O O O Hf Hf O O Hf O Hf O Hf Hf O Hf Hf O O Tm O O Tm O O Tm Tm O", "tags": "1111101001001000110101010100110100111100100110101001001000011110010110111121112112111211121211222122111121221212211111122222212121221122221222221111111111", "positions_angstrom": [[8.989, 4.886, 11.45], [7.846, 9.964, 12.087], [2.721, 8.497, 10.903], [8.993, 7.926, 13.036], [7.779, 4.895, 12.538], [1.683, 9.349, 5.965], [9.097, 7.042, 9.546], [3.358, 4.165, 8.561], [4.925, 0.256, 5.723], [8.368, 8.33, 10.216], [9.61, 0.079, 6.149], [5.833, 0.377, 8.189], [4.982, 2.453, 10.841], [0.012, 7.313, 8.841], [5.95, 8.423, 5.393], [5.747, 9.278, 8.459], [7.766, 2.717, 9.88], [2.001, 3.198, 12.603], [7.364, 8.308, 6.237], [3.279, 10.025, 16.377], [2.105, 6.207, 7.808], [10.281, 4.401, 12.325], [8.967, 1.576, 5.971], [1.992, 0.07, 12.324], [4.511, 8.769, 7.514], [5.262, 8.819, 9.921], [7.072, 8.589, 7.821], [4.584, 9.181, 5.92], [8.156, 1.753, 11.11], [6.181, 2.986, 9.837], [1.116, 0.447, 8.27], [4.726, 3.67, 11.852], [8.209, 4.13, 6.662], [3.106, 8.949, 5.242], [6.986, 5.059, 15.294], [1.881, 5.844, 13.003], [7.442, 1.502, 13.673], [8.052, 9.198, 15.183], [8.014, 2.541, 6.893], [8.266, 6.064, 8.562], [8.96, 8.863, 11.646], [0.682, 6.831, 7.437], [0.907, 7.991, 6.358], [0.039, 9.098, 11.429], [7.207, 0.954, 12.154], [1.533, 2.036, 8.255], [9.407, 8.735, 14.369], [8.243, 2.182, 8.465], [1.732, 5.016, 10.437], [2.145, 10.183, 7.277], [6.48, 2.259, 6.486], [1.568, 9.633, 11.123], [10.131, 0.107, 7.707], [10.202, 5.732, 6.781], [2.944, 0.652, 15.302], [7.892, 6.78, 6.068], [8.597, 5.654, 7.012], [3.987, 2.076, 7.295], [8.492, 9.428, 5.83], [9.466, 6.296, 10.919], [1.486, 4.603, 12.042], [3.828, 6.505, 9.652], [8.66, 4.022, 10.16], [5.31, 1.259, 6.927], [0.48, 10.253, 5.271], [3.709, 2.014, 9.918], [3.064, 2.584, 8.493], [1.342, 10.433, 9.745], [4.945, 7.172, 11.875], [2.675, 5.5, 9.128], [4.169, 7.782, 10.613], [5.695, 6.021, 15.617], [2.39, 5.489, 16.817], [5.406, 2.788, 16.912], [1.869, 8.92, 20.801], [10.076, 10.204, 14.106], [7.094, 9.107, 16.994], [2.484, 8.585, 16.063], [8.868, 8.92, 20.8], [2.156, 6.475, 18.541], [-0.028, 4.115, 17.169], [3.62, 8.594, 22.614], [3.599, 4.885, 19.016], [2.248, -0.171, 17.694], [0.099, -0.115, 19.018], [1.865, 0.948, 20.6], [8.812, 0.994, 15.046], [8.753, 3.105, 16.355], [1.756, 2.96, 17.101], [5.368, 3.669, 20.8], [7.287, 2.42, 18.63], [8.869, 3.672, 20.803], [5.47, 6.591, 18.575], [3.762, 7.594, 18.704], [3.618, 0.901, 22.554], [0.117, 6.154, 22.564], [3.62, 10.033, 21.083], [10.099, 2.312, 14.309], [7.119, 6.152, 22.559], [1.87, 3.672, 20.798], [8.775, 5.468, 17.368], [4.828, 10.128, 17.061], [7.057, -0.212, 18.946], [5.622, 1.248, 18.248], [0.121, 3.342, 22.613], [7.121, 7.672, 18.675], [5.368, 7.448, 22.19], [0.118, 10.035, 21.084], [7.129, 3.993, 17.27], [7.117, 3.342, 22.615], [10.258, 2.503, 18.613], [0.118, 8.596, 22.613], [8.866, 0.948, 20.603], [3.644, 2.025, 18.613], [3.616, 3.734, 17.383], [4.57, 5.944, 14.51], [0.17, 5.03, 15.387], [8.845, 1.025, 18.381], [9.088, 6.922, 18.606], [8.868, 7.448, 22.19], [8.87, 6.2, 20.606], [3.62, 6.152, 22.562], [5.368, 2.197, 22.189], [5.366, 0.947, 20.603], [0.118, 0.902, 22.556], [1.551, 1.486, 18.562], [7.117, 8.594, 22.614], [0.312, 5.199, 18.904], [5.366, 6.195, 20.606], [5.172, 5.245, 17.007], [8.868, 2.197, 22.189], [1.868, 7.449, 22.193], [0.57, 7.689, 18.324], [6.838, 5.015, 18.994], [0.119, 4.787, 21.09], [5.369, 8.919, 20.797], [3.619, 4.786, 21.088], [7.119, 0.901, 22.56], [0.504, 9.24, 17.006], [7.119, 4.784, 21.088], [1.867, 6.2, 20.609], [1.869, 2.197, 22.185], [7.12, 10.035, 21.086], [3.618, 3.343, 22.613], [5.668, 1.17, 11.656], [1.772, 6.519, 14.918], [9.004, 8.71, 17.543], [10.114, 0.555, 16.714], [9.068, 4.177, 14.264], [5.994, 7.448, 16.361], [-0.001, 7.97, 15.331], [5.541, 5.374, 12.614], [1.582, 1.462, 13.71], [7.447, 0.658, 16.741]]}, "notes_on_the_results": {"known_limit": "Where our DFT code holds a lanthanide's 4f shell in the core, it uses pslibrary's PAW files with an added f projector. That projector was set by agreement with VASP, so a repeat in VASP isn't wholly independent. "}, "run_times": ["melt and quench of 2 cells with the learned potential PET-MAD, 64 runs (154 atoms): 1,906 to 5,126 s each on 4 vCPUs (AMD EPYC, Intel Xeon).", "r²SCAN relaxation in our DFT code, 128 runs (154 atoms): 114 to 823 s each on 16 vCPUs (AMD EPYC, Intel Xeon).", "HSE06 single point in our DFT code, 4 runs (154 atoms): 477 to 564 s each on 16 vCPUs (AMD EPYC)."]}